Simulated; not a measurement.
{"formula": "Nb2Pd3Se8", "space_group": "Pbam", "property": "lattice thermal conductivity", "of": {"temperature_K": 300}, "method": {"name": "the phonons' Boltzmann equation with three-phonon, four-phonon and isotope scattering, and wave-like tunnelling between branches, on forces from r²SCAN", "program": "The DFT code, phono3py 4.13 and FourPhonon 1.3, with our own scripts for the force constants", "known_error": "In our test of r²SCAN near 300 K on 44 crystals that are bonded in three dimensions, it lay typically 13% above single crystals' measured values and 50% above polycrystals', and one in ten was off by a factor of 2."}, "notes": ["The crystal is taken as perfectly ordered, and any mixing of its elements on one kind of site, as in a solid solution, would usually lower the conductivity, and greatly if their masses differ widely.", "The conductivity is a mean over directions, for the perfect lattice as it is at 0 K, whether or not that survives to this temperature.", "The force constants were fitted to the forces in 54 randomly displaced supercells, with Born charges found by perturbation theory with r²SCAN.", "The strongest bonds set the cubic forces' share, which says little of a loosely held atom.", "The carriers' medians are weighted by the heat that each mode carries, and that of the free path needn't be the product of the other two. These medians follow whichever modes still carry the heat, so more scattering can raise them.", "The carriers' speed along a direction is only its part that way, and the figures that name no direction are of the mean.", "Branches are counted from the lowest at each wavevector.", "The phonons' mesh has 225 wavevectors, and a listed mode's share of the heat is that of all its equivalent wavevectors together. The modes nearest Γ also stand for the longer waves that the mesh misses, so their shares, and those of the lowest frequencies, depend on the mesh.", "Tunnelling between branches is in the conductivity, and is left out of the shares of the heat and of the medians.", "The grains' walls are taken to scatter every phonon. The values by axis within one grain include tunnelling.", "An element's sites are numbered in the order in which the structure lists them.", "Wavevectors q are in the reciprocal axes of the conventional cell."], "structure": {"cell": {"a": 11.029, "b": 15.384, "c": 3.592}, "sites": [["Pd", "2a", 0, 0, 0], ["Pd", "4g", 0.1398, 0.2776, 0], ["Nb", "4h", 0.2, 0.8776, 0.5], ["Se", "4g", 0.0316, 0.8427, 0], ["Se", "4g", 0.2227, 0.0011, 0], ["Se", "4h", 0.0672, 0.3756, 0.5], ["Se", "4h", 0.2341, 0.7131, 0.5]], "relaxed_in": "r²SCAN", "starting_structure": "a calculated one from the Materials Project"}, "values": {"conductivity_W_per_m_K": 8.4, "conductivity_by_axis_W_per_m_K": {"a": 2.9, "b": 2.0, "c": 20}, "isotopically_pure_conductivity_W_per_m_K": 8.7, "conductivity_in_100_nm_grains_W_per_m_K": 4.6, "conductivity_by_axis_within_one_100_nm_grain_W_per_m_K": {"a": 1.2, "b": 0.95, "c": 12}, "frequency_below_which_heat_is_carried_in_100_nm_grains_cm-1": {"50%": 57, "90%": 114}, "percent_of_heat_by_the_lowest_three_branches_in_100_nm_grains": 27, "lattice_thermal_diffusivity_mm2_per_s": 5.1, "isochoric_heat_capacity_MJ_per_m3_K": 1.66, "heat_carriers": {"median_free_path_nm": 84, "median_speed_km_per_s": 1.9, "median_lifetime_ps": 37, "percent_of_heat_capacity_that_carries_half_the_heat": 1.9}, "heat_carriers_along_the_best_direction": {"median_speed_km_per_s": 2.0, "median_lifetime_ps": 30, "percent_of_heat_capacity_that_carries_half_the_heat": 1.8}, "heat_carriers_along_the_worst_direction": {"median_speed_km_per_s": 1.2, "median_lifetime_ps": 75, "percent_of_heat_capacity_that_carries_half_the_heat": 0.18}, "frequency_below_which_heat_is_carried_cm-1": {"50%": 39, "90%": 93}, "percent_of_heat_by_frequency_cm-1": {"0 to 20": 16, "20 to 40": 37, "40 to 60": 19, "60 to 80": 11, "80 to 100": 8, "100 to 120": 4, "over 120": 4}, "percent_of_heat_by_branch": {"1": 15, "2": 13, "3": 15, "4": 8, "5": 5, "6": 4, "7 to 78": 41}, "modes_that_carry_the_most_heat": [{"branch": 3, "at": "q = (1/5, 0, 1/15)", "equivalent_wavevectors": 4, "frequency_cm-1": 28, "speed_km_per_s": 3.5, "lifetime_ps": 120, "percent_of_heat": 3.4}, {"branch": 3, "at": "q = (0, 0, 1/15)", "equivalent_wavevectors": 2, "frequency_cm-1": 26, "speed_km_per_s": 3.9, "lifetime_ps": 150, "percent_of_heat": 3.0}, {"branch": 1, "at": "q = (1/5, 0, 0)", "equivalent_wavevectors": 2, "frequency_cm-1": 9, "speed_km_per_s": 1.4, "lifetime_ps": 960, "percent_of_heat": 2.5}, {"branch": 2, "at": "q = (0, 0, 1/15)", "equivalent_wavevectors": 2, "frequency_cm-1": 9, "speed_km_per_s": 1.6, "lifetime_ps": 650, "percent_of_heat": 2.2}, {"branch": 4, "at": "q = (1/5, 1/3, 1/15)", "equivalent_wavevectors": 8, "frequency_cm-1": 30, "speed_km_per_s": 2.5, "lifetime_ps": 72, "percent_of_heat": 1.6}, {"branch": 4, "at": "q = (2/5, 1/3, 1/15)", "equivalent_wavevectors": 8, "frequency_cm-1": 33, "speed_km_per_s": 2.5, "lifetime_ps": 66, "percent_of_heat": 1.4}, {"branch": 3, "at": "q = (2/5, 1/3, 1/15)", "equivalent_wavevectors": 8, "frequency_cm-1": 30, "speed_km_per_s": 2.4, "lifetime_ps": 65, "percent_of_heat": 1.4}, {"branch": 3, "at": "q = (0, 1/3, 1/15)", "equivalent_wavevectors": 4, "frequency_cm-1": 27, "speed_km_per_s": 2.5, "lifetime_ps": 85, "percent_of_heat": 1.4}], "heat_capacity_weighted_anharmonic_linewidth_percent_of_frequency": 0.69, "cubic_forces_at_classical_thermal_displacements_percent_of_harmonic": 17, "four_phonon_percent_of_heat_carrying_phonons_scattering": 7, "tunnelling_percent_of_conductivity": 1}, "ground_state": {"method": "r²SCAN", "program": "dft", "energy_above_hull_meV_per_atom": 0, "magnetic_order": "none"}, "notes_on_the_results": {"notes": ["The conductivity would be 9% higher without four-phonon scattering, and 7% lower in the relaxation-time approximation.", "Our own correction for the longest sound waves, which phono3py's mesh samples poorly, gives 8% of the conductivity.", "By the fitted force constants, the lowest optical mode at Γ is 18 cm⁻¹, moving the atoms mostly along c, with 60% of its kinetic energy on Se (16% on Se1 and 15% on Se3), 21% on Pd (21% on Pd2) and 19% on Nb; and the lowest mode of the waves that double the cell, at q = (0, 1/2, 0), is 12 cm⁻¹, moving the atoms mostly along c, with 58% of its kinetic energy on Se (15% on Se1 and 14% on Se3), 25% on Pd (20% on Pd2) and 17% on Nb. Under 40 cm⁻¹ the fit can be off by tens of cm⁻¹, and can hide a weak instability. A mode can be low because its atoms are heavy, so these shares needn't show which atom is held most loosely.", "A separate calculation of its harmonic spectrum, by frozen waves, found no imaginary mode at its own wavevectors.", "The remaining notes are on the crystal's structure and ground state.", "At its size, the gap in r²SCAN is typically 20 to 40% too narrow, by our tests, and can be under half the real one."]}, "run_times": {"this_property": ["Drawing of randomly displaced supercells: 2 s on 4 vCPUs (AMD EPYC).", "r²SCAN single point, 36 runs: from 68 s (78 atoms, 5 k-points) to 17 min (78 atoms, 12 k-points) on 4 vCPUs, summing to 1.9 h.", "r²SCAN single point, 19 runs: from 16 s (78 atoms, 4 k-points) to 2.0 min (104 atoms, 4 k-points) on 16 vCPUs, summing to 17 min.", "r²SCAN single point, 3 runs: from 4 s (104 atoms, 4 k-points) to 6 s (130 atoms, 2×2×2 k-mesh) on one H100 GPU, summing to 14 s.", "r²SCAN DFPT permittivity and Born charges with their ground state (26 atoms, 72 k-points, further k-points of its own for the field's response): 2.7 min on 16 vCPUs (AMD EPYC).", "phono3py and FourPhonon, phonon Boltzmann transport with three-phonon scattering and randomly sampled four-phonon processes, after a fit of force constants to given forces (26 atoms, 225 three-phonon q-points): 5.3 min on 16 vCPUs (AMD EPYC).", "Together these used 14 vCPU-hours and 14 s of an H100."]}}